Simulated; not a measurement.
{"formula": "KHICl", "space_group": "Pm", "property": "refractive index and optical absorption", "method": {"name": "r²SCAN+rVV10 by independent particles, moved to HSE06's gap, without excitons, local fields, phonons or spin–orbit coupling", "program": "dft", "known_error": "In our tests on 54 crystals with direct gaps over 1.2 eV, it missed the refractive index measured below the gap by 3% on average, while Abbe numbers were about a quarter too high, and absorption near the edge was often only half the measured."}, "notes": ["Local fields would lower the index and the absorption most for light polarised perpendicular to its layers. In our tests on four layered semiconductors, that index less the one within the layers was 0.2 to 0.6 too high, so a large birefringence may be half the real one, and a small one many times too small or of the wrong sign. If p, d or f levels of I form a band edge, spin–orbit coupling mixes them, which can shrink the spread between polarisations.", "The onsets rest on HSE06's gap, which is too narrow in such halides, and leave out excitons, which lower a real edge and so take back part of that error. In our tests on five, that gap lay from 1.5 eV under the measured edge of absorption to 0.3 above it.", "The remaining notes are on the crystal's structure and ground state.", "The gap of a halide in r²SCAN+rVV10 is typically 25 to 35% too narrow, by our tests.", "With spin–orbit coupling a gap in r²SCAN+rVV10 is usually too narrow, so it needn't be nearer the real one than the gap without."], "caution": "Some of these results are doubtful; see the notes after them.", "structure": {"cell": {"a": 4.782, "b": 4.591, "c": 6.5, "beta": 99.71}, "sites": [["K", "1a", 0, 0, 0], ["H", "1b", 0.1542, 0.5, 0.5172], ["I", "1b", 0.4577, 0.5, 0.8286], ["Cl", "1b", 0.9532, 0.5, 0.3441]], "relaxed_in": "r²SCAN+rVV10", "starting_structure": "a calculated one from the Alexandria database"}, "values": {"refractive_index_at_long_wavelengths": 1.63, "electronic_permittivity": 2.67, "refractive_index_at_589_nm": 1.67, "refractive_index_at_589_nm_by_polarisation": {"at 34° from a": 1.59, "along b": 1.6, "at 44° from c": 1.8}, "birefringence_at_long_wavelengths": 0.193, "birefringence_at_589_nm": 0.215, "abbe_number": 28, "onset_of_direct_absorption_at_1_per_μm_eV": 5.15, "onset_above_band_gap_eV": 0.16, "onset_of_direct_absorption_at_10_per_μm_eV": 5.84, "direct_absorption_at_589_nm_per_μm": 0, "efficiency_of_an_ideal_solar_cell_0.5_μm_thick_by_direct_absorption_percent": 0.0}, "ground_state": {"method": "r²SCAN+rVV10", "program": "dft", "energy_above_hull_meV_per_atom": 57, "magnetic_order": "none"}, "notes_on_the_results": {"notes": ["Every transition is moved up by 0.55 eV, which makes the least direct gap 4.99 eV, as in HSE06. That is also its band gap.", "The transition across r²SCAN+rVV10's least direct gap, at Γ, is allowed: its Kane energy 2|p|²/m is 1.24 eV, as a mean over polarisations.", "Some polarisation reaches 1 per μm at 5.01 eV, and at 5.34 eV all of them do, a spread of 0.32 eV. The first polarisation lies along b and the last at 20° from c, 90° apart.", "Up to 12 eV, the mean ε₂, smoothed by 0.1 eV, has peaks of 3.5 at 6.2 eV and 4.1 at 7.8 eV.", "Spin–orbit coupling, which is left out, narrows the least direct gap by 0.26 eV, and may move the onsets by as much."]}, "run_times": {"this_property": ["HSE06 single point with band energies (4 atoms, 40 k-points, bands at 5 k-points): 7 s on 16 vCPUs (Intel Xeon).", "r²SCAN+rVV10 single point with independent-particle optics (4 atoms, 120 k-points, 60-point k-mesh for the optics, 42 bands, k·p interpolation between the k-points): 15 s on 4 vCPUs (AMD EPYC).", "r²SCAN+rVV10 single point with independent-particle optics (4 atoms, 120 k-points, 1 k-point for the optics, 12 empty bands): 10 s on 4 vCPUs (AMD EPYC).", "Together these used 3.5 vCPU-minutes."]}}